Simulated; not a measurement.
{"formula": "Tl3CdMn2Cl9", "space_group": "P-3m1", "property": "altermagnetism and spin splitting", "method": {"name": "r²SCAN+U+rVV10 (U = 1.7 eV on Mn)", "program": "dft", "known_error": "Its classing of a given order agreed with a second analysis for all 137 antiferromagnets in our tests, so it is as sure as the calculated order and structure."}, "notes": ["In the calculated order, spins are opposed in all of the Mn–Mn pairs at 4.99 Å and in none at 7.13 Å. The real crystal's pattern can be another.", "The values leave out spin–orbit coupling.", "The remaining notes are on the crystal's structure and ground state.", "In our tests on five chlorides and bromides, the gap in r²SCAN with a U was up to 1.5 eV too narrow.", "r²SCAN+U+rVV10 can choose the wrong magnetic order, or give one to a crystal that really has none."], "structure": {"cell": {"a": 7.129, "c": 8.734}, "sites": [["Tl", "1a", 0, 0, 0], ["Tl", "2d", "1/3", "2/3", 0.3359], ["Cd", "1b", 0, 0, 0.5], ["Mn", "2d", "1/3", "2/3", 0.839], ["Cl", "3e", 0.5, 0, 0], ["Cl", "6i", 0.1698, 0.8302, 0.6714]], "relaxed_in": "r²SCAN+U+rVV10 (U = 1.7 eV on Mn)", "starting_structure": "a calculated one from the Alexandria database"}, "values": {"is_altermagnet": false, "largest_spin_moment_within_a_sphere_μB": 4.43}, "ground_state": {"method": "r²SCAN+U+rVV10", "program": "dft", "energy_above_hull_meV_per_atom": 30, "magnetic_order": "antiferromagnetic"}, "notes_on_the_results": {"notes": ["It isn't an altermagnet, since an inversion takes one spin's atoms to the other's, which makes the two spins' bands the same at every k-point. None of the orders that were searched is one."]}}